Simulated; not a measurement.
{"formula": "La4Si3", "space_group": "I-43d", "property": "band gap", "method": {"name": "HSE06, without phonons or spin–orbit coupling", "program": "dft", "known_error": "In our tests HSE06 closed several narrow gaps, of up to 0.3 eV, and an optical one of 0.75 eV. A zero can also be false where the real crystal has a lower symmetry."}, "caution": "The crystal's structure or ground state is in some doubt; see the notes after the results.", "values": {"band_gap_eV": 0.0}, "structure": {"cell": {"a": 9.347}, "sites": [["La", "16c", 0.0665, 0.0665, 0.0665], ["Si", "12a", 0.375, 0, 0.25]], "relaxed_in": "r²SCAN", "starting_structure": "a calculated one, made by putting other elements into a structure from the Materials Project or the Crystallography Open Database and relaxing it with the learned potential PET-OMat"}, "ground_state": {"method": "r²SCAN", "program": "dft", "energy_above_hull_meV_per_atom": 0, "band_gap_eV": 0.0, "magnetic_order": "none"}, "notes_on_the_results": {"notes": ["The valence and conduction bands overlap, by at least 0.28 eV.", "The remaining notes are on the crystal's structure and ground state.", "The ground state's bands, in r²SCAN, touch or overlap only slightly, and that functional can close a real gap."]}, "run_times": {"this_property": ["HSE06 single point with band energies (14 atoms, 32 k-points, bands at 2 k-points): 20 s on 16 vCPUs (AMD EPYC)."]}}